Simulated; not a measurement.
{"formula": "CuAsF5", "space_group": "C2/c", "property": "magnetic ordering temperature, exchange couplings and magnons", "method": {"name": "r²SCAN+U+rVV10 (U = 3 eV on Cu) fit to collinear orders' energies, with a classical Monte Carlo", "program": "The DFT code and UppASD 6.0.2", "known_error": "Our tests had too few crystals with such spins to give its error."}, "notes": ["These values belong to the calculated collinear order, which may well not be the real one, and another order would have others.", "The couplings are from the energies of collinear orders, with the relaxed crystal held. 16 runs were made, in cells of up to 28 atoms. The k-meshes have 30 to 60 points.", "The Curie–Weiss temperature is much rougher than an ordering temperature, and can have the wrong sign where couplings compete.", "With the same couplings, quantum spins S would have mean-field and Curie–Weiss temperatures (S + 1)/S times as large as these classical ones.", "With a U the couplings and magnons may still be too strong. Classical spins order too low, which can hide that in the temperature.", "The remaining notes are on the crystal's structure and ground state.", "In our tests on five chlorides and bromides, the gap in r²SCAN with a U was up to 1.5 eV too narrow. We have tested no fluoride, whose gap may be several eV too narrow.", "r²SCAN+U+rVV10 can choose the wrong magnetic order, or give one to a crystal that really has none."], "caution": "Some of these results are doubtful; see the notes after them.", "structure": {"cell": {"a": 6.721, "b": 7.648, "c": 7.16, "beta": 100.68}, "sites": [["Cu", "4a", 0, 0, 0], ["As", "4e", 0, 0.4387, 0.25], ["F", "4e", 0, 0.9278, 0.25], ["F", "8f", 0.1186, 0.2769, 0.1364], ["F", "8f", 0.2232, 0.421, 0.475]], "relaxed_in": "r²SCAN+U+rVV10 (U = 3 eV on Cu)", "starting_structure": "a calculated one from the Alexandria database"}, "values": {"neel_temperature_K": null}, "ground_state": {"method": "r²SCAN+U+rVV10", "program": "dft", "energy_above_hull_meV_per_atom": 61, "magnetic_order": "antiferromagnetic"}, "notes_on_the_results": {"notes": ["Without a U, this fit gave KCuF₃ five times its measured temperature, so with spins on Cu none of the figures below is given as a value.", "They are fitted to E = −Σ J e·e over pairs of unit vectors, so a positive J favours parallel spins. There are 7 couplings, out to 7.2 Å, which take in those of longer bonds. Of the couplings, 2 are too small to tell from none, and taken as none. The fit has no separate term for one bond within that reach, at 6.57 Å, so its coupling is either missing or taken in by others. The fit misses the energies by 0.00 meV per spin, where those energies span 22 meV per spin. The spins are Cu 1.0 μB, by the orders' net moments.", "The chief couplings in meV, each with the first atom's number of such neighbours and how their spins lie: Cu–Cu −10.8 (2 at 3.58 Å, opposed), −0.01 (2 at 5.09 Å, parallel), 0.00 (4 at 5.85 Å, opposed), −0.08 (2 at 7.01 Å, opposed), +0.04 (2 at 7.16 Å, parallel).", "All of one atom's couplings add up to: Cu +21.8 meV. In such a sum each counts as positive where it favours this order. In the model, parallel spins lie 22 meV per spin above this order, with the structure held.", "Cooled in UppASD, the model ends in another collinear order, 0.03 meV per spin below this order. That gain is 0.3% of the cooled state's energy. In that state the Cu–Cu pairs at 5.09 Å that are parallel in this order have a mean cosine of −1.00, and the Cu–Cu pairs at 5.85 Å that are opposed in this order have a mean cosine of +1.00.", "In a classical Monte Carlo (UppASD) the cooled state orders at 10 K, against 85 K in mean field. That state isn't the collinear order that was calculated. Its couplings of over a twentieth of the strongest join the spins only into chains. The Monte Carlo's figure then rests on what little holds the order together, and on the shape of the sample that was simulated, so it isn't given as a value. Whether and where the real crystal orders would also depend on quantum fluctuations and on the anisotropy, which is left out. The Curie–Weiss temperature is −84 K for these classical spins."]}, "run_times": {"this_property": ["r²SCAN+U+rVV10 single point, 15 runs (spin-polarised): from 11 s (28 atoms, 36 k-points) to 26 s (28 atoms, 30 k-points) on 16 vCPUs, summing to 3.7 min.", "r²SCAN+U+rVV10 single point (14 atoms, 60 k-points, spin-polarised): 18 s on 4 vCPUs (AMD EPYC).", "UppASD, classical Heisenberg Monte Carlo temperature scan with the model's ground state (2 spins and 12 couplings per cell, supercells of some thousands of spins): 28 s on 16 vCPUs (AMD EPYC).", "Together these used 67 vCPU-minutes."]}}